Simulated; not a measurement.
{"formula": "Zr2Co3", "space_group": "Fdd2", "property": "Bader charges", "method": {"name": "r²SCAN, with Bader's analysis of the density", "program": "our DFT code", "known_error": "In our tests on over 100 crystals, our DFT code's and VASP's mean charges of an element differed by 0.01 e in the median, and by about 0.3 e at most, in perchlorates, where our DFT code's match a calculation with all the electrons."}, "notes": ["Sites are numbered by element in the order of the structure's list, and are given only where an element's atoms differ by 0.05 e or more.", "A range is over the atoms of one site, which the magnetic order or its distortion makes unlike.", "A Bader charge is not an oxidation state: in a salt it's usually smaller, and in an alloy it also counts how the atoms share the space.", "Our own script averages the atoms' charges, and gives any maximum of the density on a bond between two like atoms of a non-metal or metalloid to those atoms.", "Electrons between the atoms, as in an electride, count as an atom's unless the density has a maximum there.", "The remaining notes are on the crystal's structure and ground state.", "r²SCAN puts the magnetic metals Cr, Fe and Co too low in energy beside many of their compounds, so one that has been made can seem unstable, most of all where that element is among its competing phases.", "r²SCAN can give a metal moments that are too large, or that the real one lacks, and can choose the wrong order."], "caution": "The crystal's structure or ground state is in some doubt; see the notes after the results.", "values": {"mean_charges_e": {"Zr": 1.42, "Co": -0.95}, "charges_of_unlike_sites_e": {"Co1": {"from": -0.7, "to": -0.64}, "Co2": -1.08}, "mean_basin_volumes_Å3": {"Zr": 14.5, "Co": 15.8}}, "structure": {"cell": {"a": 9.101, "b": 13.312, "c": 5.035}, "sites": [["Zr", "16b", 0.0852, 0.2005, 0], ["Co", "8a", 0, 0, 0.2226], ["Co", "16b", 0.0761, 0.1283, 0.5085]], "relaxed_in": "r²SCAN", "starting_structure": "a calculated one from the Alexandria database"}, "ground_state": {"method": "r²SCAN", "program": "our DFT code", "energy_above_hull_meV_per_atom": 120, "magnetic_order": "antiferromagnetic"}, "notes_on_the_results": {"notes": ["The remaining notes are on the crystal's structure and ground state.", "A non-collinear magnetic order, of which none was calculated, is likely to be lower.", "In its magnetic order, a distortion strains the crystal by up to 0.5% and shifts atoms by up to 0.05 Å, which is averaged out in the structure that is given."]}, "run_times": {"this_property": ["Our DFT code, r²SCAN single point with Bader charges (20 atoms, 324 k-points, spin-polarised): 13 min on 16 vCPUs (Intel Xeon)."]}}